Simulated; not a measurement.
{"material": "Er on AlAs(110)", "family": "semiconductors under one contact", "design": {"semiconductor": "AlAs", "face": "(110)", "contact": "Er"}, "name": "Er on AlAs(110)", "semiconductor": "AlAs", "semiconductor_face": "(110)", "contact": "Er", "contact_structure": "hcp", "contact_space_group": "P6_3/mmc", "spin": "none, so any magnetic order is left out", "terminating_element": null, "segregated_element": null, "method": "Periodic cells of alternating semiconductor and contact, each with two interfaces and its own orientation of the contact, which takes the strain. The learned potential PET-MAD chose each cell's endings and arrangement. Our DFT code then relaxed all but the semiconductor's middle in r²SCAN (PAW, 480 eV). A barrier joins r²SCAN's Fermi level to the bulk's HSE06 band edges through the electrostatic potential in that middle, with spin–orbit coupling in the valence edge. It and the interface energy are means of the cell's two interfaces. The interface energy is against the bulk semiconductor and the strained contact, whose strain energy is the learned potential's, at the chemical potentials given, which are in the middle of any range that is left free, and against the pure element for any added atoms. That with no reservoir has each cell at the potentials that favour it least, of those that the two crystals allow. A relaxation has settled once its forces are under 0.12 eV/Å and the next step promises under 0.03 eV, or once they are under 0.35 eV/Å and two steps have gained under 0.03 eV.", "check_against_measurements": {"summary": "The calculated electron barriers were compared with 84 published values, for cleanly laid metals and a few silicides on 16 semiconductors, and their difference between two semiconductors under one contact was 0.42 eV off (root mean square), or 0.38 eV without two partly finished cases. Diamond, SiC, GaN and ZnO were then set aside, as their barriers had been 0.6 to 1.2 eV off in separate checks of changing the contact, and on the other eleven it was 0.30 eV off, against 0.58 eV for predicting none, with barriers that were 0.16 eV too low on average, and nearly 0.4 eV on ZnS, ZnTe and CdTe. The difference between two contacts on one III–V crystal was worse than predicting none, and so was that between two nitrides or other such compounds on Si or Ge. On Ge, counting a later comparison, six of the seven contacts that were calculated under 0.35 eV measure 0.49 to 0.60. The ordered alloys, InAs, GaSb, AlSb, AlP, BP, BAs, BeTe, CdSe, the polar faces of CdS, compound contacts on any of these but Si and Ge, hole barriers, interface energies and the effect of changing the face are unchecked.", "properties": {"electron barrier": {"bar": "missed, with an error in a change of 0.42 eV, against a bar of 0.40 and 1.50 for predicting no change, once two partly finished cases are counted", "least_change_taken_as_resolved": "0.45 eV"}}, "failed": {"a barrier's change between two contacts on one III–V crystal": "an error in a change of 0.22 eV, against a bar of 0.40 and 0.17 for predicting no change", "a barrier's change between two nitrides or other such compounds on Si or Ge": "an error in a change of 0.36 eV, against a bar of 0.40 and 0.26 for predicting no change"}}, "known_limit": "Where our DFT code holds a lanthanide's 4f shell in the core, it uses pslibrary's PAW files with an added f projector. That projector was set by agreement with VASP, so a repeat in VASP isn't wholly independent.", "notes": ["arsenic's chemical potential is against its layers as r²SCAN relaxed them, which lie much further apart than in grey arsenic", "the 4f electrons of Er are held in the core, as for a trivalent atom", "every interface is clean and at 0 K; the search lets the outer 3 to 4 Å of each crystal mix, which for a reactive metal can take up most or all of the contact, as that may be only 11 Å thick", "the search is short and can miss the lowest arrangement, and the barriers have no image lowering or band bending", "the k-mesh is shifted to leave out the zone's centre, so states at a band's very edge aren't sampled; a negative barrier means that the Fermi level lies in the band, and its size is rough", "VASP supplied the band edges' small steps from the k-mesh to the true extrema, and the spin–orbit shift", "the learned potential was given Y in place of Er"], "caution": "Some of these results are doubtful; see the notes after them.", "electron_barrier_eV": 0.43, "hole_barrier_eV": 1.57, "hse06_band_gap_eV": 1.99, "interface_energy_J_per_m2": -2.72, "interface_energy_with_no_reservoir_J_per_m2": -1.84, "values_are": "means over the cells", "cells_without_a_result": 0, "barrier_standard_error_eV": 0.14, "barrier_standard_error_is": "from the 0.14 eV by which such a contact's cells usually scatter", "chemical_potentials_against_the_elements_eV": {"Al": -0.63, "As": -0.63, "Er": 0.0}, "cells": [{"contact_face": "(10-11)", "contact_strains_percent": [5.8, -5.3], "area_angstrom2": 45.6, "formula": "Al24As32Er18", "electron_barrier_eV": 0.43, "hole_barrier_eV": 1.57, "interface_energy_J_per_m2": -2.72, "k_mesh": [4, 4, 1], "largest_force_eV_per_angstrom": 0.097, "relaxation_settled": true, "thickest_mixed_layer_angstrom": 4.3, "contact_atoms": 18, "contact_atoms_over_3.6_angstrom_from_the_semiconductors": 0, "structure_from_the_learned_potential": {"lattice_angstrom": [[4.014, 5.676, 0.0], [-4.014, 5.676, 0.0], [3.446, 1.033, 40.814]], "species": ["Er", "As", "Er", "Er", "Er", "As", "As", "As", "Er", "Er", "Er", "Al", "As", "As", "Al", "As", "As", "Al", "Al", "Al", "Al", "As", "As", "Al", "As", "Al", "As", "Al", "As", "Al", "As", "Al", "As", "Al", "As", "Al", "As", "Al", "As", "Al", "As", "Al", "As", "Al", "As", "Al", "As", "Al", "As", "Al", "As", "As", "As", "Al", "Al", "Al", "Al", "As", "As", "Er", "Er", "As", "Er", "As", "As", "Er", "Er", "Er", "As", "Er", "Er", "Er", "Er", "Er"], "cartesian_positions_angstrom": [[0.342, 4.696, -19.596], [0.462, 2.002, -18.681], [1.705, 7.752, -17.954], [2.284, 3.538, -17.034], [-1.698, 6.092, -17.091], [0.95, 5.715, -16.058], [0.838, 9.706, -16.012], [-2.513, 7.587, -14.56], [-0.622, 3.782, -14.64], [3.33, 5.792, -14.278], [0.237, 7.636, -14.161], [1.869, 2.931, -12.115], [0.068, 9.786, -12.112], [0.045, 4.613, -12.116], [-1.738, 2.677, -12.058], [-2.085, 7.1, -10.13], [2.093, 7.082, -9.979], [0.007, 11.225, -10.044], [-0.0, 5.795, -9.99], [-2.034, 8.498, -8.05], [2.044, 8.525, -7.991], [0.006, 4.295, -8.05], [0.006, 9.878, -8.02], [0.0, 0.0, -6.021], [-2.007, 7.095, -6.021], [0.0, 5.676, -6.021], [2.007, 7.095, -6.021], [2.007, 2.838, -4.014], [0.0, 9.934, -4.014], [2.007, 8.514, -4.014], [0.0, 4.257, -4.014], [0.0, 0.0, -2.007], [-2.007, 7.095, -2.007], [0.0, 5.676, -2.007], [2.007, 7.095, -2.007], [-2.007, 8.514, 0.0], [0.0, 9.934, 0.0], [-2.007, 2.838, 0.0], [0.0, 4.257, 0.0], [0.0, 0.0, 2.007], [-2.007, 7.095, 2.007], [0.0, 5.676, 2.007], [2.007, 7.095, 2.007], [2.007, 2.838, 4.014], [0.0, 9.934, 4.014], [-2.007, 2.838, 4.014], [0.0, 4.257, 4.014], [0.0, 0.0, 6.021], [-2.007, 7.095, 6.021], [0.0, 5.676, 6.021], [2.007, 7.095, 6.021], [0.055, 4.217, 7.983], [-0.074, 9.966, 8.102], [1.976, 8.606, 7.954], [-1.995, 8.413, 8.068], [0.24, 5.502, 10.041], [3.879, 5.791, 10.091], [-1.942, 6.972, 10.15], [2.014, 7.426, 10.069], [-1.737, 4.718, 12.178], [1.437, 2.901, 12.419], [-0.471, 10.433, 12.474], [1.353, 6.621, 12.592], [-1.104, 6.742, 14.085], [-1.055, 2.74, 14.09], [0.503, 8.375, 15.842], [0.254, 0.476, 15.017], [-0.37, 4.698, 15.974], [2.512, 4.577, 16.682], [1.206, 6.188, 18.589], [1.006, 11.061, 18.276], [-1.538, 8.663, 19.197], [2.423, 8.742, 20.344], [-0.526, 6.053, 21.288]]}, "structure_relaxed_in_r2scan": {"lattice_angstrom": [[4.014, 5.676, 0.0], [-4.014, 5.676, 0.0], [3.417, 1.053, 40.258]], "species": ["Er", "As", "Er", "Er", "Er", "As", "As", "As", "Er", "Er", "Er", "Al", "As", "As", "Al", "As", "As", "Al", "Al", "Al", "Al", "As", "As", "Al", "As", "Al", "As", "Al", "As", "Al", "As", "Al", "As", "Al", "As", "Al", "As", "Al", "As", "Al", "As", "Al", "As", "Al", "As", "Al", "As", "Al", "As", "Al", "As", "As", "As", "Al", "Al", "Al", "Al", "As", "As", "Er", "Er", "As", "Er", "As", "As", "Er", "Er", "Er", "As", "Er", "Er", "Er", "Er", "Er"], "cartesian_positions_angstrom": [[0.382, 4.742, -19.263], [0.484, 1.996, -18.513], [1.697, 7.8, -17.852], [2.298, 3.444, -16.871], [-1.649, 6.135, -17.008], [0.994, 5.719, -16.027], [0.847, 9.753, -16.006], [-2.49, 7.596, -14.506], [-0.59, 3.778, -14.669], [3.38, 5.834, -14.348], [0.256, 7.684, -14.207], [1.873, 2.922, -12.124], [0.029, 9.826, -12.122], [0.018, 4.548, -12.107], [-1.8, 2.743, -12.051], [-2.085, 7.096, -10.123], [2.063, 7.082, -9.992], [-0.01, 11.24, -10.067], [-0.013, 5.769, -10.018], [-2.036, 8.494, -8.067], [2.032, 8.518, -8.014], [0.0, 4.291, -8.044], [-0.004, 9.893, -8.023], [0.0, 0.0, -6.021], [-2.007, 7.095, -6.021], [0.0, 5.676, -6.021], [2.007, 7.095, -6.021], [2.007, 2.838, -4.014], [0.0, 9.934, -4.014], [2.007, 8.514, -4.014], [0.0, 4.257, -4.014], [0.0, 0.0, -2.007], [-2.007, 7.095, -2.007], [0.0, 5.676, -2.007], [2.007, 7.095, -2.007], [-2.007, 8.514, 0.0], [0.0, 9.934, 0.0], [-2.007, 2.838, 0.0], [0.0, 4.257, 0.0], [0.0, 0.0, 2.007], [-2.007, 7.095, 2.007], [0.0, 5.676, 2.007], [2.007, 7.095, 2.007], [2.007, 2.838, 4.014], [0.0, 9.934, 4.014], [-2.007, 2.838, 4.014], [0.0, 4.257, 4.014], [0.0, 0.0, 6.021], [-2.007, 7.095, 6.021], [0.0, 5.676, 6.021], [2.007, 7.095, 6.021], [0.031, 4.235, 7.987], [-0.072, 9.974, 8.084], [1.966, 8.597, 7.986], [-2.006, 8.438, 8.083], [0.149, 5.602, 10.018], [3.884, 5.806, 10.082], [-1.994, 7.038, 10.163], [1.982, 7.388, 10.078], [-1.697, 4.726, 12.252], [1.528, 2.896, 12.553], [-0.442, 10.423, 12.353], [1.361, 6.602, 12.638], [-1.09, 6.74, 14.134], [-0.996, 2.705, 14.033], [0.7, 8.318, 15.964], [0.185, 0.329, 14.876], [-0.292, 4.658, 15.936], [2.558, 4.425, 16.551], [1.367, 6.062, 18.525], [0.998, 11.193, 18.073], [-1.337, 8.674, 19.064], [2.331, 8.795, 19.925], [-0.638, 6.041, 21.063]]}}], "notes_on_the_results": {"notes": ["in cell 1 the two interfaces together are rich in the semiconductor's anions, as the search could choose among a face's endings and add atoms; a real contact with fewer to draw on could have another barrier", "in cell 1 none of the contact's atoms is clear of the semiconductor's, so the Fermi level is the reacted layer's, which needn't be a metal", "in its cell the two crystals have mixed, so the interface isn't abrupt: the barrier there is that of the mixed layer found, and not of the contact's own crystal and face, and the interface energy includes the heat of that reaction, as far as this thin cell and short search let it go", "the search could add or remove atoms at the chemical potentials given, as if from a reservoir, and the interface energy includes what that gained; had the two crystals been their only source, with pure elements left over, the same cells would give −1.84 J/m², or less if those elements reacted in turn", "the learned potential has this contact's own cell up to 4% from r²SCAN's, so its choice of cells, and the strain energy that the interface energy rests on, are less sure"]}, "run_times": ["structure search with the learned potential PET-MAD, 3 runs (74 to 184 atoms): 341 to 594 s each on 16 vCPUs (AMD EPYC, Intel Xeon).", "r²SCAN relaxation in our DFT code (74 atoms): 60 s on 16 vCPUs (AMD EPYC).", "r²SCAN single point in our DFT code (74 atoms): 178 s on 16 vCPUs (AMD EPYC)."]}